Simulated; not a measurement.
{"formula": "Sr2Mn2OSe2F2", "space_group": "I4/mmm", "property": "phonon spectrum", "method": {"name": "harmonic phonons by finite displacements in r²SCAN", "program": "The DFT code for the forces and phonopy 4.13 for the interpolation, with our own scripts for the force constants and sums", "known_error": "In our tests of r²SCAN on magnetic insulators, mostly with a U, the highest optical frequency at Γ, without any longitudinal shift, was typically 1% from the measured one and at worst 35% (17 crystals), and the entropy, which lacks the spins' part, up to 22% too low (4)."}, "notes": ["The force constants are from frozen waves at 4 distinct wavevectors, on a superlattice that is at least 8 Å across.", "The LO–TO splitting is from Born charges and ε∞ found by perturbation theory with PBEsol+U, on the crystal as relaxed in PBEsol+U, with a U of 3.9 eV on Mn, so the longitudinal modes and the highest frequency are less sure than the rest.", "The optical frequencies at Γ are without the shift of the longitudinal modes.", "On a superlattice under 10 Å across the displacements may be off by 5% or more, since it has few of the long waves on which they rest.", "The sums over the modes are given whether or not the crystal survives to each temperature, and leave out anharmonicity, thermal expansion and the spins' part.", "An instability between the calculated wavevectors could be missed, as could a weak one to a uniform strain.", "The Debye temperature is that of a Debye spectrum with the same mean frequency, and can lie far from the usual one, which rests on the sound waves.", "The dispersion's lines are in the reciprocal axes of the conventional cell, and run from Γ up to the wave that doubles the primitive cell. A point with * is interpolated, which is least sure for the lowest branches, and can make a real mode imaginary. At ζ = 0 the longitudinal modes have their shift for that direction. On a superlattice under 10 Å across, a low mode with * can be off by half or more, as one was in our test of HfVGe.", "Wavevectors q are in the reciprocal axes of the conventional cell.", "The remaining notes are on the crystal's structure and ground state.", "r²SCAN can choose the wrong magnetic order, or give one to a crystal that really has none."], "caution": "The crystal's structure or ground state is in some doubt; see the notes after the results.", "values": {"has_imaginary_modes": false, "highest_frequency_cm-1": 487, "optical_frequencies_at_gamma_cm-1": [64, 72, 73, 73, 96, 96, 119, 119, 130, 130, 148, 155, 174, 174, 185, 224, 228, 228, 232, 291, 291, 321, 433, 433], "highest_longitudinal_frequency_at_gamma_cm-1": 486, "frequencies_at_zone_boundary_cm-1": {"q = (1/2, 0, 1/2)": [37, 68, 79, 98, 99, 100, 108, 109, 118, 126, 128, 136, 145, 147, 154, 180, 180, 203, 248, 248, 260, 260, 264, 285, 286, 433, 465], "q = (0, 0, 1)": [45, 45, 47, 47, 55, 70, 72, 102, 102, 121, 121, 128, 128, 145, 174, 174, 174, 190, 228, 228, 232, 274, 291, 291, 371, 433, 433], "q = (1/2, 1/2, 0)": [59, 79, 80, 88, 101, 115, 118, 123, 125, 127, 132, 133, 142, 173, 173, 189, 191, 203, 203, 214, 241, 241, 309, 321, 324, 432, 432]}, "dispersion_cm-1": {"(ζ, 0, 0)": {"ζ = 0": [0, 0, 0, 64, 73, 73, 75, 96, 96, 119, 130, 130, 148, 155, 156, 174, 177, 185, 224, 228, 232, 266, 291, 291, 321, 433, 486], "ζ = 1/2*": [35, 67, 87, 92, 98, 98, 108, 109, 121, 123, 128, 138, 145, 147, 154, 180, 180, 203, 248, 248, 260, 260, 264, 285, 285, 433, 465], "ζ = 1": [45, 45, 47, 47, 55, 70, 72, 102, 102, 121, 121, 128, 128, 145, 174, 174, 174, 190, 228, 228, 232, 274, 291, 291, 371, 433, 433]}, "(ζ, ζ, 0)": {"ζ = 0": [0, 0, 0, 64, 73, 73, 75, 96, 96, 119, 130, 130, 148, 155, 156, 174, 177, 185, 224, 228, 232, 266, 291, 291, 321, 433, 486], "ζ = 1/4*": [39, 74, 74, 77, 81, 104, 115, 118, 121, 124, 125, 144, 151, 154, 158, 178, 185, 208, 214, 236, 246, 253, 260, 299, 306, 428, 476], "ζ = 1/2": [59, 79, 80, 88, 101, 115, 118, 123, 125, 127, 132, 133, 142, 173, 173, 189, 191, 203, 203, 214, 241, 241, 309, 321, 324, 432, 432]}, "(0, 0, ζ)": {"ζ = 0": [0, 0, 0, 73, 73, 73, 89, 96, 96, 119, 119, 130, 130, 148, 174, 174, 177, 185, 228, 228, 232, 275, 291, 291, 366, 433, 433], "ζ = 1/2*": [24, 24, 33, 65, 65, 72, 83, 99, 99, 120, 120, 129, 129, 146, 174, 174, 175, 188, 228, 228, 232, 275, 291, 291, 368, 433, 433], "ζ = 1": [45, 45, 47, 47, 55, 70, 72, 102, 102, 121, 121, 128, 128, 145, 174, 174, 174, 190, 228, 228, 232, 274, 291, 291, 371, 433, 433]}}, "density_of_states": {"bin_width_cm-1": 25, "percent_of_modes": [0, 3, 7, 11, 15, 12, 10, 5, 6, 8, 5, 6, 4, 0, 0, 0, 0, 4, 2, 1]}, "mean_frequency_cm-1": 183, "mean_frequency_by_element_cm-1": {"Sr": 127, "Mn": 150, "O": 339, "Se": 126, "F": 252}, "debye_temperature_of_the_mean_frequency_K": 351, "widest_gap_cm-1": 57, "branch_groups": [{"branches": 25, "range_cm-1": [0, 371], "kinetic_energy_percent": {"F": 24, "Sr": 24, "Se": 24, "Mn": 23}}, {"branches": 2, "range_cm-1": [428, 487], "kinetic_energy_percent": {"O": 90}}], "zero_point_energy_meV_per_atom": 34.0, "vibrational_free_energy_meV_per_atom": {"50 K": 33, "100 K": 30, "200 K": 11, "298 K": -18, "600 K": -150, "1000 K": -385}, "vibrational_entropy_J_per_K_mol_atoms": {"50 K": 3.6, "100 K": 11.3, "200 K": 24.1, "298 K": 33.0, "600 K": 49.7, "1000 K": 62.2}, "isochoric_heat_capacity_J_per_K_mol_atoms": {"50 K": 7.2, "100 K": 15.1, "200 K": 21.2, "298 K": 23.0, "600 K": 24.4, "1000 K": 24.8}, "isochoric_specific_heat_at_298_K_J_per_g_K": 0.417, "mean_on_site_force_constant_N_per_m": {"Sr": 97, "Mn": 95, "O": 127, "Se": 82, "F": 74}, "rms_displacement_along_one_axis_at_298_K_Å": {"Sr": 0.102, "Mn": 0.115, "O": 0.141, "Se": 0.097, "F": 0.104}, "rms_displacement_along_one_axis_at_0_K_Å": {"Sr": 0.043, "Mn": 0.052, "O": 0.068, "Se": 0.044, "F": 0.063}, "rms_displacement_by_axis_at_298_K_Å": {"Sr": {"c": 0.124, "perpendicular to c": 0.089}, "Mn": {"c": 0.147, "perpendicular to c": 0.094}, "O": {"c": 0.219, "perpendicular to c": 0.078}, "Se": {"c": 0.091, "perpendicular to c": 0.1}, "F": {"c": 0.116, "perpendicular to c": 0.098}}}, "structure": {"cell": {"a": 4.128, "c": 18.972}, "sites": [["Sr", "4e", 0, 0, 0.1767], ["Mn", "4c", 0, 0.5, 0], ["O", "2a", 0, 0, 0], ["Se", "4e", 0, 0, 0.4002], ["F", "4d", 0, 0.5, 0.25]], "relaxed_in": "r²SCAN", "starting_structure": "a calculated one from the Materials Cloud three-dimensional crystals database, as copied in the data set Massive Atomic Diversity"}, "ground_state": {"method": "r²SCAN", "program": "dft", "energy_above_hull_meV_per_atom": 0, "magnetic_order": "antiferromagnetic"}, "notes_on_the_results": {"notes": ["The zone's boundary is listed only where a wave doubles the cell. The softest mode there has 33% of its kinetic energy on Sr, 32% on Se and 24% on O. O moves furthest.", "The forces are those of its calculated antiferromagnetic order at 0 K.", "The remaining notes are on the crystal's structure and ground state.", "Without a U, the gap in r²SCAN of a compound with moments on an open d shell can be several times too narrow."]}, "run_times": {"this_property": ["r²SCAN single point (9 atoms, 200 k-points, spin-polarised): 40 s on 4 vCPUs (AMD EPYC).", "r²SCAN single point, 29 runs (spin-polarised): from 13 s (9 atoms, 200 k-points) to 58 s (18 atoms, 100 k-points) on 16 vCPUs (AMD EPYC), summing to 18 min.", "PBEsol+U single point, 2 runs (9 atoms, spin-polarised): 11 s (64 k-points) and 22 s (243 k-points) on 4 vCPUs (AMD EPYC).", "PBEsol+U relaxation (9 atoms, 64 k-points, spin-polarised, 6 steps): 18 s on 4 vCPUs (AMD EPYC).", "PBEsol+U single point with band energies (9 atoms, 243 k-points, bands at 94 k-points, spin-polarised): 14 s on 16 vCPUs (AMD EPYC).", "PBEsol+U single point with band energies (9 atoms, 243 k-points, bands at 34 k-points, spin-polarised): 22 s on 4 vCPUs (AMD EPYC).", "PBEsol+U DFPT permittivity and Born charges with their ground state (9 atoms, 100 k-points, 240-point k-mesh for the field's response in a reduced basis, 400-point k-mesh for the sum of the electric susceptibility, spin-polarised): 6.8 min on 16 vCPUs (Intel Xeon).", "phonopy, phonon spectrum and thermal properties from given force constants (9 atoms): 3 s on 4 vCPUs (AMD EPYC).", "phonopy, phonon density of states from given force constants (9 atoms): 2 s on 4 vCPUs (AMD EPYC).", "phonopy, phonon dispersion from given force constants (9 atoms): 2 s on 4 vCPUs (AMD EPYC).", "Together these used 6.7 vCPU-hours."]}}